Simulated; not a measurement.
{"formula": "Zr2Co3Ru", "space_group": "R-3m", "property": "magnetic ground state among collinear orders", "method": {"name": "r²SCAN", "program": "dft", "known_error": "On metals of V to Ni other than oxides and halides in our tests, it told rightly whether a magnet has a net moment or is an antiferromagnet in 82 of 96, made strong magnets' net moments 14% too large on average, and gave moments to 13 of 22 that have no magnetic order. Its competing phases and elements may have used any of our builds. Put on one zero, their energies agreed within 0.13 meV per atom in nine of ten, but about one magnetic run in fifty ended in another state."}, "notes": ["The moments are spins alone, and a site's is that within a sphere whose radius is about 0.4 of its atom's shortest bond.", "Moments that are too large can reverse the polarisation's sign, as they do in iron.", "r²SCAN puts the magnetic metals Cr, Fe and Co too low in energy beside many of their compounds, so one that has been made can seem unstable, most of all where that element is among its competing phases.", "In our tests r²SCAN made most magnetic metals' net moments too large, a few by over half. A weak moment can be several times too large, and even a large one may not be real."], "caution": "Some of these results are doubtful; see the notes after them.", "structure": {"cell": {"a": 4.922, "c": 12.582}, "sites": [["Zr", "6c", 0, 0, 0.3766], ["Co", "9d", 0.5, 0, 0.5], ["Ru", "3a", 0, 0, 0]], "relaxed_in": "r²SCAN", "starting_structure": "a calculated one from the Alexandria database"}, "values": {"magnetic_order": "ferromagnetic", "kind_of_order_is_decided_in_this_method": true, "net_moment_μB_per_formula_unit": 3.82, "magnetisation_T": 0.51, "site_moments_μB": {"Zr": -0.32, "Co": 1.56, "Ru": 0.51}, "spin_polarisation_at_fermi_level_percent": -14, "list_of_orders": [{"order": "parallel spins", "energy_meV_per_magnetic_atom": 0}, {"order": "spins opposed in none of the Co–Co pairs at 2.46 Å, none at 4.26 Å and half at 4.43 Å", "energy_meV_per_magnetic_atom": 31}, {"order": "spins opposed in none of the Co–Co pairs at 2.46 Å, none at 4.26 Å and all at 4.43 Å", "energy_meV_per_magnetic_atom": 39}, {"order": "spins opposed in 1/3 of the Co–Co pairs at 2.46 Å, 2/3 at 4.26 Å and 1/3 at 4.43 Å", "energy_meV_per_magnetic_atom": 67}]}, "ground_state": {"method": "r²SCAN", "program": "dft", "energy_above_hull_meV_per_atom": 99}, "notes_on_the_results": {"notes": ["By their coarse meshes of k-points, the list's energies can be several meV off.", "The polarisation is averaged over about 0.1 eV, and is negative since it favours the minority spin.", "The opposed moments on Zr are too small to count in the order's name, and over 0.5 μB they would make it ferrimagnetic.", "This is the lowest state found from ten collinear starts. The list's distances and energies, per Co, are from rougher runs with fewer k-points, on the structure relaxed from parallel spins. With the two compared states relaxed and with the full k-points, the best other state (spins opposed in none of the pairs at 2.46 Å, none at 4.26 Å and all at 4.43 Å) lies 27 meV per Co higher. The list leaves out further states, from +94 up.", "The best other state, which lay at +39 meV per Co in the rougher runs, has relaxed into a structure that differs from the ground state's by a strain of up to 3.9% and shifts of up to 0.06 Å. A start with parallel spins that is relaxed from there reaches no clearly lower form."]}}